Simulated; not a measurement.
{"formula": "Ge0.875Cd0.125Se", "space_group": "Pnma", "property": "random alloy", "of": {"alloy": "Ge1-xCdxSe", "x": 0.125}, "method": {"name": "r²SCAN+rVV10 on a special quasirandom cell of 80 atoms, at 0 K and without the entropy of mixing; the gap is HSE06's without spin–orbit coupling, self-consistent on one k-point, plus what a dense mesh adds in the end members, and with degenerate band edges averaged", "program": "The DFT code, and icet 4.0 for the arrangement", "known_error": "In our tests on 150 semiconductors to which it gave 1 to 4 eV, HSE06 missed the measured gap by 0.3 eV on average, and was up to about 1 eV too narrow in ionic ones."}, "notes": ["A point with no name holds a band edge of an end member, and in the alloy may lie on a valley's slope.", "The gap with spin–orbit coupling is HSE06's, less the 0.02 eV that the coupling takes from the end members' gaps in r²SCAN+rVV10, in proportion.", "The distances are means over each shared site's 3 nearest atoms in the structure that is given, and leave out any bond that the cell has formed since.", "The formation energy is relative to hcp Cd, diamond Ge and trigonal Se.", "Coordinates of k are in the reciprocal axes of the conventional cell."], "caution": "Some of these results are doubtful; see the notes after them.", "structure": {"cell": {"a": 11.36, "b": 3.834, "c": 4.509}, "sites": [[{"Ge": 0.875, "Cd": 0.125}, "4c", 0.1266, 0.25, 0.076], ["Se", "4c", 0.3511, 0.25, 0.9489]], "relaxed_in": "r²SCAN+rVV10", "starting_structure": "one between the relaxed GeSe and CdSe, both begun in the structure of GeSe, which is a measured one from the Crystallography Open Database"}, "values": {"band_gap_eV": 1.19, "band_gap_with_spin_orbit_eV": 1.17, "gap_type": "direct", "valence_top_at": "Γ", "conduction_bottom_at": "Γ", "gaps_to_the_conduction_edge_at_other_points_eV": {"near k = (0, 0.38, 0)": 1.71}, "bowing_at_this_x_eV": null, "end_members_gaps_in_this_structure_eV": {"GeSe": 1.36}, "mixing_energy_meV_per_atom": 26.0, "interaction_parameter_eV_per_shared_site": 0.476, "formation_energy_eV_per_atom": -0.238, "density_g_per_cm3": 5.39, "volume_Å3_per_atom": 24.1, "volume_above_vegards_law_percent": 0.7, "mean_lengths_of_the_given_structures_bonds_Å": {"Ge–Se": 2.55, "Cd–Se": 2.69}}, "ground_state": {"method": "r²SCAN+rVV10", "program": "dft", "energy_above_hull_meV_per_atom": 65}, "notes_on_the_results": {"notes": ["The cell didn't keep the structure that is given, since its atoms moved up to 1.0 Å from their sites, the atoms of one kind of site moved 0.71 Å together and it was strained by 10%, so its values are those of a distorted form.", "The bowing has no value, since the end members' structures differ too much. Taken as they stand, the gaps would give 1.76 eV.", "In the form that it relaxes to, CdSe has a gap of 1.60 eV.", "CdSe keeps this space group, but differs much from GeSe in its atoms' places or its cell's shape, and the mixing energy and Vegard's law are taken from that form.", "Among measured and predicted phases the hull is of GeSe (R-3m) and CdSe (P6_3mc), and lies 39 meV per atom below those end members.", "The structure is the supercell's average, in GeSe's symmetry, and the atoms lie up to 0.99 Å from its sites. A learned potential took the relaxation's first steps, and DFT finished it.", "The GeSe on the hull lies 29 meV per atom below a measured form, which is in space group Pnma (COD 1528768)."]}, "run_times": {"this_property": ["r²SCAN+rVV10 single point (8 atoms, 50 k-points, spin-polarised): 8 s on 4 vCPUs (AMD EPYC 9R45).", "r²SCAN+rVV10 relaxation, 2 runs (8 atoms, 9 steps): 18 s (50 k-points) and 29 s (210 k-points) on 4 vCPUs.", "r²SCAN+rVV10 single point with band energies, 2 runs (8 atoms, 60 k-points): 6 s (bands at 11 k-points) and 15 s (bands at 84 k-points) on 4 vCPUs (Intel Xeon).", "The learned potential PET-MAD, first guess at the structure, which DFT may not use (8 atoms): 16 s on 4 vCPUs (Intel Xeon).", "r²SCAN+rVV10 single point, 8 runs (8 atoms): from 14 s (196 k-points, light settings) to 35 s (196 k-points, spin-polarised, light settings) on 4 vCPUs (Intel Xeon), summing to 3.0 min.", "r²SCAN+rVV10 relaxation, 4 runs: from 8 s (8 atoms, 96 k-points, 10 steps) to 6.2 min (80 atoms, 2×2×2 k-mesh, 9 steps) on 16 vCPUs, summing to 6.8 min.", "r²SCAN+rVV10 relaxation, 3 runs (8 atoms): from 15 s (36 k-points, 2 steps) to 62 s (64 k-points, 17 steps) on 4 vCPUs (Intel Xeon), summing to 1.8 min.", "r²SCAN+rVV10 single point with band energies, 2 runs: 18 s (8 atoms, 54 k-points, bands at 84 k-points) and 34 s (80 atoms, 1 k-point, bands at 5 k-points) on 16 vCPUs.", "r²SCAN+rVV10 single point with band energies, 3 runs (8 atoms, bands at 4 k-points): from 12 s (10 k-points) to 15 s (54 k-points) on 4 vCPUs (Intel Xeon), summing to 40 s.", "The learned potential PET-MAD, relaxations of the shaken end members, with the choice of their supercell (80 atoms): 66 s on 4 vCPUs (AMD EPYC).", "HSE06 single point with band energies, 4 runs (8 atoms, bands at 4 k-points): from 16 s to 74 s (both of those: 108 k-points) on 16 vCPUs, summing to 2.8 min.", "icet and the learned potential PET-MAD, search for a special quasirandom structure, and its relaxation to start DFT from (80 atoms): 2.9 min on 4 vCPUs (AMD EPYC).", "r²SCAN+rVV10+SOC single point with band energies, 2 runs (8 atoms, 10 k-points, bands at 4 k-points): 26 to 36 s each on 4 vCPUs (Intel Xeon).", "HSE06 single point with unfolded bands (80 atoms, 1 k-point, bands at 4 k-points): 51 min on 32 vCPUs (Intel Xeon).", "Together these used 31 vCPU-hours.", "Its runs, timed or not, include those on its pure end members."]}}